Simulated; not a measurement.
{"formula": "TlMo3Te3", "space_group": "P6_3/m", "property": "plasma frequency and Fermi velocity", "method": {"name": "r²SCAN+rVV10", "program": "The DFT code and BoltzTraP2 26.3.1", "known_error": "In our tests on 28 metals, its plasma frequencies missed the measured ones by 13% in the median and were mostly too high, most of all in the magnets Fe and FeSn, at 1.7 and 2.6 times the measured."}, "notes": ["The sums over the Fermi surface are at 300 K, without spin–orbit coupling. The plasma frequency is Drude's, unscreened. All electrons are taken to have one mean free path λ, which isn't calculated. Correlations that make electrons heavier are left out."], "caution": "Some of these results are doubtful; see the notes after them.", "structure": {"cell": {"a": 9.542, "c": 4.582}, "sites": [["Tl", "2c", "1/3", "2/3", 0.25], ["Mo", "6h", 0.029, 0.1719, 0.25], ["Te", "6h", 0.3686, 0.3062, 0.25]], "relaxed_in": "r²SCAN+rVV10", "starting_structure": "a measured one from the Crystallography Open Database"}, "values": {"plasma_frequency_eV": 1.63, "rms_fermi_velocity_1e5_m_per_s": 7.45, "resistivity_times_mean_free_path_1e-16_ohm_m2": 146, "lowest_plasma_frequency_eV": 0.23, "highest_plasma_frequency_eV": 2.8, "resistivity_times_mean_free_path_along_best_axis_1e-16_ohm_m2": 49.6, "resistivity_times_mean_free_path_along_worst_axis_1e-16_ohm_m2": null}, "ground_state": {"method": "r²SCAN+rVV10", "program": "dft", "energy_above_hull_meV_per_atom": 0, "magnetic_order": "none"}, "notes_on_the_results": {"notes": ["The plasma frequency is 0.23 eV in the ab plane and 2.80 along c, with a root mean square of 1.63. On their own k-mesh, these sums have 0.047 states per eV and atom at the Fermi level.", "The resistivity times λ is 6000 × 10⁻¹⁶ Ω m² in the ab plane and 49.6 along c, with a harmonic mean of 146. A product of over 999 isn't given as a value, since it is only rough, and the k-mesh's noise can make it far too low.", "A check of the slopes at some points suggests that the interpolation makes the plasma frequency about 4% too high.", "Its free electrons move almost only along one direction. Such a metal often opens a gap by a Peierls distortion, which needs a larger cell or less symmetry than the relaxation allows.", "The remaining notes are on the crystal's structure and ground state.", "An estimate puts this formula's other structure higher. It rests on a stored DFT result in the DFT code's r²SCAN, shifted by a fit to the scale of the DFT code's r²SCAN+rVV10. Only the shift depends on a structure that a learned potential relaxed."]}, "run_times": {"this_property": ["r²SCAN+rVV10 single point with band energies, 22 runs (14 atoms, 112 k-points): from 10 s (bands at 30 k-points) to 2.1 min (bands at 1,251 k-points) on 16 vCPUs (AMD EPYC), summing to 24 min.", "BoltzTraP2, band interpolation and Boltzmann transport, 5 runs (14 atoms, 3 bands): from 2 s (30 irreducible k-points) to 9 s (1,281 irreducible k-points) on 4 vCPUs (Intel Xeon), summing to 20 s.", "BoltzTraP2, band interpolation and Boltzmann transport, 2 runs (14 atoms, 3 bands): 45 s (3,567 irreducible k-points) and 9.1 min (10,004 irreducible k-points) on 32 vCPUs.", "Together these used 12 vCPU-hours."]}}